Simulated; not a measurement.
{"formula": "AlP", "space_group": "F-43m", "property": "a dopant's or impurity's charge states, levels and formation energy", "of": {"defect": "interstitial Si"}, "series": ["Guests between the atoms in AlP (F-43m)", "Si between the atoms in different crystals"], "results": {"r²SCAN": {"method": {"name": "r²SCAN supercell at one k-point, searched from several starting structures in PBEsol, with more supplied afterwards, corrected for its size, and set against HSE06's band edges, with the energies of the states that are stable or nearly so from a larger supercell of 128 atoms", "program": "VASP 6.6.1 for the supercells and the alignment of the band edges, and our DFT code for the host's permittivities, gap in HSE06 and competing phases, with our own scripts for the search, the relaxations and the size correction", "known_error": "As it's run here, against 10 measured levels of interstitials (all in Si or Ge), this method was 0.08 eV off on average, or 7% of the gap (18% at worst), where guessing mid-gap is 27% off. Any that it didn't find in the gap (2) count as at its edge. That passed our mark. The tests of the method as it's run here weren't blind: the calculation, and our rules for which values count, were refined after results on those cases had been seen, though nothing was fitted to them. Formation energies were checked only for 8 interstitial 3d metals in Si, and were 0.43 eV (16%) from measured ones on average, and mostly too low.", "formation_energies": "They are VASP's, all shifted by under 0.01 eV, which is our DFT code's difference from it on single points at a charge of +2, each with its own elements. That is because VASP's PAW files here are lighter."}, "values": {"host_band_gap_in_HSE06_eV": 2.28, "stable_charges": null, "transition_levels": [{"charges": "+4/+3", "above_valence_band_eV": null, "below_conduction_band_eV": null}, {"charges": "+3/+2", "above_valence_band_eV": null, "below_conduction_band_eV": null}, {"charges": "+2/+1", "above_valence_band_eV": 1.41, "below_conduction_band_eV": 0.87}, {"charges": "+1/0", "above_valence_band_eV": 1.6, "below_conduction_band_eV": 0.68}], "formation_energy_with_fermi_level_at_valence_band_top_eV": {"+4": 0.41, "+3": null, "+2": 1.63, "+1": 3.04, "0": 4.64, "-1": 7.35, "-2": 9.22}, "formation_energy_with_fermi_level_in_mid_gap_eV": null, "growth_for_these_energies": {"favours_the_defect": "most", "chemical_potentials_from_elements_at_0_K_eV": {"Si": 0.0}, "in_equilibrium_with": ["elemental Si"]}, "unpaired_electrons": {"+4": 0, "+3": 1, "+2": 0, "+1": 1, "0": 0}, "capture_of_a_carrier": {"charge_before": 1, "captures": "hole", "zero_phonon_line_eV": 1.41, "relaxation_energy_eV": 0.76, "mean_phonon_energy_meV": 19, "huang_rhys_factor": 39.4, "classical_barrier_to_nonradiative_capture_eV": 0.14, "emission_peak_if_radiative_eV": 0.65, "emission_width_at_300_K_eV": 0.48}}, "bader_charges": {"method": "Bader's partition of r²SCAN's density in our DFT code, on VASP's structures and spins, in units of e. They are usually much smaller than formal charges.", "by_the_cell's_charge": {"+4": {"guest": 1.99, "nearest_neighbours": [{"element": "P", "count": 4, "mean_charge": -2.01, "in_the_perfect_crystal": -2.21}]}, "+2": {"guest": 0.23, "nearest_neighbours": [{"element": "Al", "count": 4, "mean_charge": 2.21, "in_the_perfect_crystal": 2.21}, {"element": "P", "count": 6, "mean_charge": -2.02, "in_the_perfect_crystal": -2.21}]}, "+1": {"guest": 0.59, "nearest_neighbours": [{"element": "Al", "count": 2, "mean_charge": 2.0, "in_the_perfect_crystal": 2.21}, {"element": "P", "count": 3, "mean_charge": -2.05, "in_the_perfect_crystal": -2.21}]}, "0": {"guest": 0.54, "nearest_neighbours": [{"element": "Al", "count": 1, "mean_charge": 1.41, "in_the_perfect_crystal": 2.21}, {"element": "P", "count": 3, "mean_charge": -2.08, "in_the_perfect_crystal": -2.21}]}}}, "second_code": {"method": "Our DFT code repeated the stable states in r²SCAN as single points on VASP's structures and spins, with its own PAW files and its own energies of the elements. It then searched each for a lower electronic state, with the spin free and the atoms held. The structures, the band edges, any change in a larger supercell and any hydrogen-like estimate are taken from the first calculation, so those aren't checked. For a localised carrier only the closed shell at its structure was repeated, since its energy is taken from that.", "levels_above_valence_band": {"(+2/+1)": {"VASP_eV": 1.41, "dft_eV": 1.41, "difference_as_percent_of_the_gap": 0.0}, "(+1/0)": {"VASP_eV": 1.6, "dft_eV": 1.6, "difference_as_percent_of_the_gap": 0.0}}, "search_by_charge": {"+4": "It found no state more than 0.05 eV lower.", "+2": "It found no state more than 0.05 eV lower.", "+1": "It found no state more than 0.05 eV lower.", "0": "It found no state more than 0.05 eV lower."}}, "g0w0": {"method": "Our DFT code ran G₀W₀ from r²SCAN, without spin–orbit coupling, on the host's own cell, with a k-mesh of 4×4×4, and on the defect's closed shells, with the supercell's 54 sites and one k-point. A closed shell's quasiparticle gives the level with the atoms held, and our own code corrects that for the cell's size, taking its charge as a point. VASP's energy of the relaxation that follows is added where an electron leaves, and subtracted where one arrives. A level that takes several electrons at once is the mean of its steps. These levels weren't converged in the cell's size or checked against measurements, and a d or f level can depend strongly on the functional from which G₀W₀ starts.", "host's_gap_eV": 2.67, "levels": {"(+2/+1)": {"r²SCAN's_level_as_percent_of_HSE06's_gap": 62, "G₀W₀'s_level_above_its_valence_band_eV": 1.55, "as_percent_of_its_gap": 58, "steps": [{"from_charge": 2, "to_charge": 1, "G₀W₀'s_level_with_the_atoms_held_eV": 1.95, "r²SCAN's_relaxation_energy_eV": 0.52, "doubt": "Relaxed from its copy nearest the initial structure, the final state lies 0.16 eV higher in this supercell, so the relaxation energy is unsure by at least that difference.", "change_in_a_larger_supercell_eV": 0.13}]}, "(+1/0)": {"r²SCAN's_level_as_percent_of_HSE06's_gap": 70, "G₀W₀'s_level_above_its_valence_band_eV": 1.74, "as_percent_of_its_gap": 65, "steps": [{"from_charge": 0, "to_charge": 1, "G₀W₀'s_level_with_the_atoms_held_eV": 1.47, "r²SCAN's_relaxation_energy_eV": 0.23, "change_in_a_larger_supercell_eV": 0.04}]}}}}, "HSE06": {"method": {"name": "HSE06 supercell at one k-point, with the atoms relaxed from where r²SCAN left them after a search in PBEsol, and from the structures that were supplied afterwards, and corrected for its size, with r²SCAN's changes of energy in a larger supercell of 128 atoms", "program": "Our DFT code, after the semilocal runs in VASP 6.6.1, with our own scripts for the search, the relaxations and the size correction", "known_error": "As it's run here, against 9 measured levels of interstitials (all in Si or Ge), this method was 0.13 eV off on average, or 12% of the gap (28% at worst), where guessing mid-gap is 26% off. Any that it didn't find in the gap (2) count as at its edge. That missed our pass mark, since it lacked over a fifth of the levels. It gave no value for 1 more. The tests of the method as it's run here weren't blind: the calculation, and our rules for which values count, were refined after results on those cases had been seen, though nothing was fitted to them."}, "values": {"host_band_gap_eV": 2.28, "stable_charges": [4, 2, 1, 0, -2], "transition_levels": [{"charges": "+4/+2", "above_valence_band_eV": 0.59, "below_conduction_band_eV": 1.69}, {"charges": "+2/+1", "above_valence_band_eV": 1.4, "below_conduction_band_eV": 0.89}, {"charges": "+1/0", "above_valence_band_eV": 1.54, "below_conduction_band_eV": 0.74}, {"charges": "0/-2", "above_valence_band_eV": 2.24, "below_conduction_band_eV": 0.04}], "capture_of_a_carrier": {"charge_before": 1, "captures": "hole", "zero_phonon_line_eV": 1.4, "relaxation_energy_eV": 0.69, "mean_phonon_energy_meV": 20, "huang_rhys_factor": 34.7, "classical_barrier_to_nonradiative_capture_eV": 0.18, "emission_peak_if_radiative_eV": 0.71, "emission_width_at_300_K_eV": 0.46}}}, "DD-RSH-CAM": {"method": {"name": "DD-RSH-CAM supercell at one k-point, with the atoms relaxed from where r²SCAN left them after a search in PBEsol, and from the structures that were supplied afterwards, and corrected for its size, with r²SCAN's changes of energy in a larger supercell of 128 atoms", "program": "Our DFT code, after the semilocal runs in VASP 6.6.1, with our own scripts for the search, the relaxations and the size correction", "known_error": "As it's run here, against 9 measured levels of interstitials (all in Si or Ge), this method was 0.23 eV off on average, or 20% of the gap (54% at worst), and mostly too high, where guessing mid-gap is 26% off. Any that it didn't find in the gap (2) count as at its edge. That missed our pass mark, since it lacked over a fifth of the levels. It gave no value for 1 more. The tests of the method as it's run here weren't blind: the calculation, and our rules for which values count, were refined after results on those cases had been seen, though nothing was fitted to them."}, "values": {"host_band_gap_eV": 2.49, "stable_charges": [4, 2, 1, 0, -2], "transition_levels": [{"charges": "+4/+2", "above_valence_band_eV": 0.7, "below_conduction_band_eV": 1.79}, {"charges": "+2/+1", "above_valence_band_eV": 1.53, "below_conduction_band_eV": 0.96}, {"charges": "+1/0", "above_valence_band_eV": 1.64, "below_conduction_band_eV": 0.85}, {"charges": "0/-2", "above_valence_band_eV": 2.39, "below_conduction_band_eV": 0.1}], "capture_of_a_carrier": {"charge_before": 1, "captures": "hole", "zero_phonon_line_eV": 1.53, "relaxation_energy_eV": 0.71, "mean_phonon_energy_meV": 19, "huang_rhys_factor": 36.5, "classical_barrier_to_nonradiative_capture_eV": 0.24, "emission_peak_if_radiative_eV": 0.82, "emission_width_at_300_K_eV": 0.46}}}}, "agreement": "The functionals HSE06 and DD-RSH-CAM agree that this defect can turn positive (a donor level) or negative (an acceptor level), and that it is stable at a charge of +4, +2, +1, 0 and −2. A level counts here however deep it is, and needn't dope the crystal. The defect has no settled list of charges in r²SCAN. Of the levels that can be compared, (+1/0) differs most: r²SCAN, HSE06 and DD-RSH-CAM put it 70%, 68% and 66% of the way up their gaps, and differ by 4% of the gap. Levels that aren't settled in r²SCAN are left out of this comparison, and may differ more. These results aren't independent: they share the structures that were supplied, the hybrids otherwise start from r²SCAN's structures and spins, or from each other's, and try no other charge, and r²SCAN takes HSE06's band edges.", "formation_energy_from_the_elements_in_mid_gap": {"about": "The guest comes from its element at 0 K, and any atom that it replaces returns to its own, so no compound limits their chemical potentials. The Fermi level is in the middle of HSE06's gap, and each method has its own lowest charge there. The elements have r²SCAN's structures and magnetic orders in each method, but for weak moments and moves worth under 0.05 eV, and any change that r²SCAN found in a larger supercell is added in each. Unless it's noted otherwise, the r²SCAN and rev-vdW-DF2 values are VASP's, shifted by our DFT code's difference from it on single points in r²SCAN. The HSE06 value comes from the same code and supercells as its levels, with no dispersion forces. The rev-vdW-DF2 value comes from single points in VASP on r²SCAN's structures and spins, at each charge within 0.5 eV of the lowest in r²SCAN. HSE06's and rev-vdW-DF2's formation energies haven't been checked against measurements.", "r²SCAN": {"no_value": "It isn't settled in this method."}, "HSE06": {"program": "our DFT code", "charge": 2, "energy_eV": 3.91, "by_charge_with_fermi_level_at_valence_band_top_eV": {"+4": 0.44, "+2": 1.63, "+1": 3.03, "0": 4.57, "−2": 9.05}}, "rev-vdW-DF2": {"no_value": "It isn't settled in this method."}}, "explaining_quantities": {"about": "These are for the first supercell, and the charges that came out stable, except those whose energy is only an estimate. Each functional relaxes from the last one's structure, and stops once it's predicted to gain under 8 meV more (16 in r²SCAN, after its first step), so distances may be a few hundredths of an Å off its own minimum, or still the last one's. One k-point can split bonds that should be equal, by as much as 6% for a soft centre in a narrow gap, and so a splitting of that size doesn't show a real distortion. A guest's move off its site may be false too. Orbitals are Kohn–Sham ones at the supercell's one k-point, which misses the band edges, and count from that functional's own valence-band top with no correction for the cell's charge, so they aren't transition levels. The nearest atoms needn't all be bonded.", "host_band_edges_on_r²SCAN's_structure_with_the_mean_potentials_aligned": {"r²SCAN": {"valence_band_top_eV": 0.0, "conduction_band_bottom_eV": 1.93}, "HSE06": {"valence_band_top_eV": -0.3, "conduction_band_bottom_eV": 1.98}}, "host_static_permittivity_in_r²SCAN_principal_values": [9.5, 9.5, 9.5], "r²SCAN": {"moments_and_shares": "within VASP's atomic spheres", "by_charge": {"+4": {"is_settled": false, "nearest_atoms_Å": {"P": [2.26, 2.26, 2.34, 2.35]}, "largest_move_of_a_host_atom_Å": 2.81, "the_cell's_moment_μB": 0, "highest_filled_orbital": {"eV": -0.21, "percent_on_the_guest": 0}, "lowest_empty_orbital": {"eV": 1.49, "percent_on_the_guest": 9}}, "+3": {"is_settled": false, "nearest_atoms_Å": {"P": [2.26, 2.27, 2.35, 2.37]}, "largest_move_of_a_host_atom_Å": 2.81, "percent_of_the_trapped_carrier_on_the_guest": 10}, "+2": {"is_settled": false, "nearest_atoms_Å": {"Al": [2.54, 2.56, 2.56, 2.56], "P": [2.7, 2.7, 2.71, 2.74, 2.75, 2.75]}, "largest_move_of_a_host_atom_Å": 0.21, "the_cell's_moment_μB": 0, "highest_filled_orbital": {"eV": -0.14, "percent_on_the_guest": 28}, "lowest_empty_orbital": {"eV": 1.94, "percent_on_the_guest": 34}}, "+1": {"is_settled": false, "nearest_atoms_Å": {"P": [2.26, 2.43, 2.44], "Al": [2.6, 2.74, 2.78, 2.79]}, "largest_move_of_a_host_atom_Å": 1.39, "the_cell's_moment_μB": 1, "moment_on_the_guest_μB": 0.03, "highest_filled_orbital": {"eV": 0.8, "percent_on_the_guest": 6}, "lowest_empty_orbital": {"eV": 1.65, "percent_on_the_guest": 13}}, "0": {"is_settled": false, "nearest_atoms_Å": {"P": [2.27, 2.41, 2.43], "Al": [2.62, 2.78, 2.81, 2.83]}, "largest_move_of_a_host_atom_Å": 1.51, "the_cell's_moment_μB": 0, "highest_filled_orbital": {"eV": 1.21, "percent_on_the_guest": 7}, "lowest_empty_orbital": {"eV": 2.38, "percent_on_the_guest": 19}}}}, "HSE06": {"moments_and_shares": "Hirshfeld's and Voronoi's, in our DFT code", "by_charge": {"+4": {"nearest_atoms_Å": {"P": [2.26, 2.26, 2.34, 2.35]}, "largest_move_of_a_host_atom_Å": 2.81, "the_cell's_moment_μB": 0, "highest_filled_orbital": {"eV": -0.27, "percent_on_the_guest": 0}, "lowest_empty_orbital": {"eV": 1.91, "percent_on_the_guest": 5}}, "+2": {"nearest_atoms_Å": {"Al": [2.57, 2.58, 2.58, 2.59], "P": [2.68, 2.69, 2.69, 2.73, 2.73, 2.74]}, "largest_move_of_a_host_atom_Å": 0.23, "the_cell's_moment_μB": 0, "highest_filled_orbital": {"eV": -0.08, "percent_on_the_guest": 18}, "lowest_empty_orbital": {"eV": 2.4, "percent_on_the_guest": 19}}, "+1": {"nearest_atoms_Å": {"P": [2.26, 2.43, 2.44], "Al": [2.6, 2.75, 2.79, 2.81]}, "largest_move_of_a_host_atom_Å": 1.38, "the_cell's_moment_μB": 1, "moment_on_the_guest_μB": 0.05, "highest_filled_orbital": {"eV": 1.0, "percent_on_the_guest": 4}, "lowest_empty_orbital": {"eV": 2.0, "percent_on_the_guest": 6}}, "0": {"nearest_atoms_Å": {"P": [2.27, 2.41, 2.43], "Al": [2.62, 2.79, 2.82]}, "largest_move_of_a_host_atom_Å": 1.51, "the_cell's_moment_μB": 0, "highest_filled_orbital": {"eV": 1.33, "percent_on_the_guest": 4}, "lowest_empty_orbital": {"eV": 2.78, "percent_on_the_guest": 8}}, "-2": {"nearest_atoms_Å": {"Al": [2.36, 2.36, 2.38, 2.39]}, "largest_move_of_a_host_atom_Å": 4.06, "the_cell's_moment_μB": 0, "highest_filled_orbital": {"eV": 0.93, "percent_on_the_guest": 1}, "lowest_empty_orbital": {"eV": 2.9, "percent_on_the_guest": 1}}}}, "DD-RSH-CAM": {"moments_and_shares": "Hirshfeld's and Voronoi's, in our DFT code", "by_charge": {"+4": {"nearest_atoms_Å": {"P": [2.26, 2.26, 2.34, 2.35]}, "largest_move_of_a_host_atom_Å": 2.81, "the_cell's_moment_μB": 0, "highest_filled_orbital": {"eV": -0.27, "percent_on_the_guest": 0}, "lowest_empty_orbital": {"eV": 2.11, "percent_on_the_guest": 4}}, "+2": {"nearest_atoms_Å": {"Al": [2.57, 2.58, 2.58, 2.59], "P": [2.68, 2.69, 2.69, 2.73, 2.73, 2.74]}, "largest_move_of_a_host_atom_Å": 0.23, "the_cell's_moment_μB": 0, "highest_filled_orbital": {"eV": -0.1, "percent_on_the_guest": 17}, "lowest_empty_orbital": {"eV": 2.62, "percent_on_the_guest": 18}}, "+1": {"nearest_atoms_Å": {"P": [2.26, 2.43, 2.44], "Al": [2.6, 2.75, 2.79, 2.81]}, "largest_move_of_a_host_atom_Å": 1.38, "the_cell's_moment_μB": 1, "moment_on_the_guest_μB": 0.04, "highest_filled_orbital": {"eV": 1.0, "percent_on_the_guest": 4}, "lowest_empty_orbital": {"eV": 2.21, "percent_on_the_guest": 6}}, "0": {"nearest_atoms_Å": {"P": [2.27, 2.41, 2.43], "Al": [2.62, 2.79, 2.82]}, "largest_move_of_a_host_atom_Å": 1.51, "the_cell's_moment_μB": 0, "highest_filled_orbital": {"eV": 1.32, "percent_on_the_guest": 4}, "lowest_empty_orbital": {"eV": 2.99, "percent_on_the_guest": 8}}, "-2": {"nearest_atoms_Å": {"Al": [2.37, 2.37, 2.39, 2.39]}, "largest_move_of_a_host_atom_Å": 4.06, "the_cell's_moment_μB": 0, "highest_filled_orbital": {"eV": 0.93, "percent_on_the_guest": 1}, "lowest_empty_orbital": {"eV": 3.11, "percent_on_the_guest": 1}}}}}, "structure": {"host": {"relaxed_in": "r²SCAN", "relaxed_by": "our DFT code", "cell": {"a": 5.478}, "sites": [["Al", "4a", 0, 0, 0], ["P", "4c", 0.25, 0.25, 0.25]], "starting_structure": "a measured one from the Crystallography Open Database"}, "defect_in_r²SCAN": {"supercell_vectors_Å": [[-8.218, 0.0, 8.218], [0.0, 8.218, 8.218], [-8.218, 8.218, 0.0]], "the_16_nearest_atoms_from_the_guest_by_charge_Å": {"+4, not settled": [["P", 1.22, -1.34, -1.34], ["P", 1.23, 1.34, 1.34], ["P", -1.45, -1.31, 1.3], ["P", -1.47, 1.29, -1.3], ["Al", -2.95, -0.01, 0.0], ["Al", 2.62, -2.73, 0.03], ["Al", 2.63, -0.04, 2.72], ["Al", 2.63, 2.73, -0.04], ["Al", 2.63, 0.04, -2.73], ["Al", -0.14, -2.74, -2.76], ["Al", -0.13, 2.76, 2.75], ["Al", -0.08, 2.8, -2.82], ["Al", -0.06, -2.83, 2.81], ["Al", -2.86, 0.04, 2.9], ["Al", -2.87, -2.9, -0.05], ["Al", -2.87, 2.91, 0.03]], "+3, not settled": [["P", 1.26, -1.33, -1.32], ["P", 1.24, 1.34, 1.35], ["P", -1.44, 1.32, -1.3], ["P", -1.44, -1.31, 1.34], ["Al", -2.93, 0.0, 0.03], ["Al", 2.64, 0.03, -2.71], ["Al", 2.64, 2.73, -0.02], ["Al", 2.64, -2.73, 0.06], ["Al", 2.64, -0.04, 2.75], ["Al", -0.13, -2.73, -2.72], ["Al", -0.12, 2.74, 2.76], ["Al", -0.03, 2.78, -2.78], ["Al", -0.06, -2.81, 2.82], ["Al", -2.86, -0.03, -2.85], ["Al", -2.86, 2.86, 0.05], ["Al", -2.86, -2.88, 0.0]], "+2, not settled": [["Al", -1.47, -1.47, 1.47], ["Al", 1.49, -1.45, -1.49], ["Al", 1.49, 1.49, 1.45], ["Al", -1.45, 1.49, -1.49], ["P", 0.01, -2.7, -0.02], ["P", -2.7, 0.02, 0.0], ["P", 0.0, 0.02, 2.71], ["P", 2.74, 0.02, -0.03], ["P", 0.03, 0.02, -2.75], ["P", 0.02, 2.75, -0.01], ["Al", 1.41, -4.1, 1.38], ["Al", -1.38, -4.1, -1.41], ["Al", -4.1, -1.37, -1.41], ["Al", 1.41, -1.37, 4.1], ["Al", -4.1, 1.41, 1.38], ["Al", -1.38, 1.42, 4.11]], "+1, not settled": [["P", -0.46, -2.17, 0.46], ["P", -0.4, 0.59, -2.32], ["P", 2.33, 0.6, 0.41], ["Al", 1.85, -0.19, -1.82], ["Al", -1.84, -0.82, 1.86], ["Al", -1.79, 1.95, -0.84], ["Al", 0.86, 1.96, 1.8], ["P", -3.19, 0.56, 0.46], ["P", -0.45, 0.57, 3.2], ["P", -0.42, 3.39, 0.43], ["Al", -1.8, -3.52, -0.98], ["Al", 0.99, -3.51, 1.81], ["P", 2.44, -2.29, -2.44], ["Al", -1.79, -0.83, -3.71], ["Al", 3.72, -0.82, 1.8], ["Al", 1.04, 1.99, -3.71]], "0, not settled": [["P", -0.52, -2.15, 0.52], ["P", -0.47, 0.64, -2.28], ["P", 2.28, 0.67, 0.47], ["Al", 1.86, -0.04, -1.85], ["Al", -1.88, -0.78, 1.89], ["Al", -1.83, 1.97, -0.8], ["Al", 0.81, 1.98, 1.85], ["P", -3.24, 0.6, 0.5], ["P", -0.5, 0.6, 3.25], ["P", -0.47, 3.42, 0.48], ["P", 2.36, -2.23, -2.36], ["Al", -1.85, -3.48, -0.93], ["Al", 0.93, -3.49, 1.86], ["Al", -1.84, -0.77, -3.66], ["Al", 3.66, -0.76, 1.83], ["Al", 1.04, 1.97, -3.61]]}}}, "notes": {"on all the methods": ["Charges from +4 to −2 were calculated, in a supercell of 54 atoms whose images lie 11.6 Å apart. There, at one mean-value k-point, away from Γ, VASP relaxed 149 defect structures with PBEsol, and then, with r²SCAN, the best at each charge that the defect held. A relaxation stops, often at its first step in the second functional, once it is predicted to gain under 4 meV more in the first or 8 meV in the second (16 after its first step), and that gain is counted. One that runs out of steps may have up to 50 meV left. The size correction (after Kumagai and Oba) uses a static permittivity of 9.5. Of the structures in PBEsol, 84 began from random places, at charges of +4, +3, +2, +1, 0, −1 and −2, and ten of these came to no usable end. Where PBEsol left other forms near the best there, the lowest few were relaxed in r²SCAN too. Last, eleven in PBEsol began from the best structure of a nearby charge. That stage, with its finds carried to nearby charges, lowered the first supercell's own state by 0.12 eV at +1 and 0.20 eV at 0. After all that, one more structure was supplied, since other runs of ours suggested a lower state or a further stable charge. At −2 there was one that we had reached by relaxations, at this charge or others, from a starting structure with the guest in a host atom's place and that atom beside it. That one was relaxed in r²SCAN in the first supercell and, if it was sound there, in the larger one, which decides. That lowered r²SCAN's own state by 0.65 eV at −2. Each form that we had reached so was also tried in PBEsol at any nearby charge where it seemed promising, and only the best were supplied.", "But for what was supplied, only its likeliest places and some random ones were calculated, so a lower one may have been missed.", "A guest that takes a host atom's site, and leaves that atom between the others, can count as this defect too, but the search often misses such forms. The values aren't compared with those of the two as separate defects, which may cost less.", "Only the nearest neighbours are listed, so longer bonds may be left out.", "Every value leaves out spin–orbit coupling, which in r²SCAN narrows the host's gap by 0.02 eV (1%).", "The host was relaxed with its symmetry kept. On a coarser k-mesh that both codes took, VASP's gap with the supercell's PAW files differs from our DFT code's in HSE06 by +0.004 eV (+0.2%), and in DD-RSH-CAM by +0.014 eV (+0.6%).", "DD-RSH-CAM's share of exact exchange comes from the electronic permittivity in r²SCAN, and wasn't made self-consistent. Fitted to the screening in the random-phase approximation on r²SCAN's bands, its inverse range is 1.23 Å⁻¹.", "The search can still miss a lower structure. In 91 settled defects of a random sample, twelve further random starting structures at each charge that they held lowered the least energy at some Fermi level by over 0.1 eV in 11, in r²SCAN's first supercell. The median of those falls was 0.4 eV (17% of the gap), and the largest 1.9 eV. Counting unstable charges too, 27 of 424 states fell by over 0.1 eV. This record's values include no such further random structures.", "At a charge of +1 and 0, the stage with random starts replaced the search's earlier state, for a gain of under 0.5 eV. That earlier state didn't go on to any larger supercell or hybrid, where it could be the lower. ", "To scale any error here, 0.1 eV is 4.4% of this crystal's gap in HSE06. The tests and other runs of ours that the methods' notes cite mostly used earlier builds of the programs."], "on r²SCAN": ["Aligned by the mean electrostatic potential, HSE06's valence-band top lies 0.30 eV below r²SCAN's, and its conduction-band bottom 0.05 eV above r²SCAN's, whose gap is 1.93 eV with the supercell's settings. Unless it is said below, a deep level stays put while those edges move, so its depth changes by that edge's shift.", "With r²SCAN, VASP also relaxed the states that are stable or nearly so in a larger supercell, of 128 atoms whose images lie 15.5 Å apart, and corrected them likewise. That changed their energies by −0.04 eV at +4, +0.09 eV at +3, +0.07 eV at +3 with the electron trapped, −0.07 eV at +2, +0.05 eV at +1, +0.10 eV at 0 and +0.10 eV at −2. The results include those changes, while the structures and the relaxation that follows a capture are the first cell's. Any other charge takes the change of the nearest one that was repeated without a trapped carrier. Counting from the valence-band top, the first cell alone gave (+4/+3) at 0.47 eV; (+3/+2) unsettled at 0.79 eV; (+2/+1) at 1.28 eV; (+1/0) at 1.56 eV. Not all of that is settled. A still larger cell might move (+4/+3), (+3/+2) and (+2/+1) by up to as much again, either way.", "No negative state was found to be stable in the gap (though −2 misses by only 0.01 eV).", "At a charge of +2, it has 4 Al at 2.56 Å and 6 P at 2.70 to 2.75 Å. At a charge of +1, with one unpaired electron and 42% of the atoms' spin on one Al, it has 3 P at 2.26 to 2.44 Å and 2 Al at 2.60 to 2.74 Å, and one Al atom has moved 1.4 Å away from it. At a charge of +4, it has 4 P at 2.26 to 2.35 Å, and one Al atom has moved 2.8 Å away from it. At a charge of 0, it has 3 P at 2.27 to 2.43 Å and 1 Al at 2.62 Å, and one Al atom has moved 1.5 Å away from it. At a charge of +3 the defect has the localised electron. 28% of its orbital is on one Al, with 10% on one Si and 15% in all on two more Al, up to 4.9 Å away. The first Al's 4 bonds to P, of 2.31 to 2.37 Å, lengthen by between 0.01 and 0.04 Å.", "At a charge of −2 it or the atoms near it can rearrange, but the best such structure that was found misses being stable by 0.01 eV where it comes nearest: it has 4 Al at 2.37 Å, and one P atom has moved 4.1 Å away from it, and two P have formed a bond of 2.19 Å.", "At a charge of +1 the defect can capture a hole from the valence-band top, which frees 1.41 eV. The atoms then move, by 8.4 amu^½ Å in mass-weighted distance, and give 0.76 eV to phonons, so the emission peaks at 0.65 eV. Of that relaxation, 0.02 eV is the correction for the cell's size, mostly for the ions' polarisation beyond it. The motion and its forces are only those within the cell. By the forces that set off that motion, the phonons' mean energy is 19 meV, and so the Huang–Rhys factor is 39. That makes the band 0.29 eV wide at half its height in the cold, and 0.48 eV at 300 K. The two states' parabolas cross 0.14 eV up, which is the classical barrier to capture without light. Any error in HSE06's gap passes into these energies. Stiff modes rule the phonons' mean energy, so the Huang–Rhys factor is a lower bound. In our tests of an earlier version of this method in GaN, emission peaks were 0.15 to 0.9 eV too low, or 4 to 26% of its gap.", "At a charge of +3 the electron is loosely trapped. In our tests such ones came out up to 1.1 eV deeper than in HSE06, so that charge's energy and levels aren't settled. That charge may be the lowest in mid-gap, so the energy there isn't settled.", "These numbers aren't settled, and are only for information. The charges that came out stable are +4, +3, +2, +1 and 0. With the Fermi level at the valence-band top, the formation energy came out at 0.98 eV at a charge of +3. A localised carrier's energy is from an orbital of the distorted cell without it, and moves with its band edge from r²SCAN to HSE06. Counted from the valence-band top, the runs put the level (+4/+3) at 0.58 eV and the level (+3/+2) at 0.65 eV. In mid-gap the formation energy came out at 3.92 eV.", "The size correction reaches 3.4 eV in the first supercell, so the energy at a charge of +4 is less sure. The charge +1 is stable by only 0.10 eV, which is within this method's error, so it may not be stable at all.", "The chemical potentials rest on energies at 0 K in r²SCAN, by our DFT code, of the elements, the host and any competing phases, each relaxed within its symmetry and searched for lower magnetic states in small cells. Those phases were picked from lists of known and predicted crystals by earlier calculations and learned potentials' estimates, so one may have been missed. Unmeasured cells that seem to be only the host with a little of the guest weren't counted.", "At a charge of +4 and +3 it has in effect taken one Al's site in the first supercell, so the atom without a site is the host's."], "on HSE06": ["Our DFT code then relaxed the perfect cell and nine of the defect's structures in HSE06, on the same lattice. The perfect cell's atoms hardly moved. The valence-band top is the perfect cell's highest level, moved by HSE06's step from its k-point to the true top, and the gap of 2.3 eV is HSE06's by our DFT code.", "At each structure's end our DFT code searched for a lower electronic state, with the net spin free. The atoms were held in that search, so it can miss a state that is lower only once they have moved. For the states that count it found none more than 0.03 eV lower.", "Last, this hybrid relaxed the defect straight from each supplied structure. At −2 that gave the state that counts, whose gain on relaxing is from there.", "With r²SCAN, VASP also relaxed the states that are stable or nearly so in a larger supercell, of 128 atoms whose images lie 15.5 Å apart, and corrected them likewise. That changed their energies by −0.04 eV at +4, +0.07 eV at +3, −0.07 eV at +2, +0.05 eV at +1, +0.10 eV at 0 and +0.10 eV at −2. HSE06 wasn't run in that cell, and its energies at those charges are given the same changes. A still larger cell might move a level by up to as much again, either way. Any other charge takes the change of the nearest one that was repeated without a trapped carrier. Where its own electron is spread and not trapped, that state takes the change of the one without it.", "As the Fermi level rises through the gap, the defect's charge goes from +4 to +2, then +1, then 0, then −2. (+4/+2) lies 0.59 eV above the valence-band top and 1.69 eV below the conduction-band bottom. It takes more than one electron at once (negative U), and there the charge +3 lies 0.17 eV higher. (+2/+1) lies 1.40 eV above the valence-band top and 0.89 eV below the conduction-band bottom. (+1/0) lies 1.54 eV above the valence-band top and 0.74 eV below the conduction-band bottom. (0/−2) lies 2.24 eV above the valence-band top and 0.04 eV below the conduction-band bottom. It takes more than one electron at once (negative U), and there the charge −1 lies 0.49 eV higher.", "Counting from the valence-band top, the study from r²SCAN's energies, in the same gap, has (+4/+3) at 0.58 eV; (+3/+2) at 0.65 eV; (+2/+1) at 1.41 eV; (+1/0) at 1.60 eV. That study's energy at a charge of +3 isn't plain r²SCAN's, whose self-interaction tends to spread a carrier. The trapped electron's energy is taken from its orbital, as calculated in the same structure without that carrier. Not all of that study's levels are settled.", "At a charge of +2, it has 4 Al at 2.58 Å and 6 P at 2.68 to 2.74 Å. At a charge of +1, with one unpaired electron, it has 3 P at 2.26 to 2.44 Å and 2 Al at 2.60 to 2.75 Å, and one Al atom has moved 1.4 Å away from it. At a charge of +4, it has 4 P at 2.26 to 2.35 Å, and one Al atom has moved 2.8 Å away from it. At a charge of 0, it has 3 P at 2.27 to 2.43 Å and 1 Al at 2.62 Å, and one Al atom has moved 1.5 Å away from it. At a charge of −2, it has 4 Al at 2.37 Å, and one P atom has moved 4.1 Å away from it, and two P have formed a bond of 2.20 Å.", "The defect's own relaxation in HSE06 gained 0.01 eV at +4, 0.01 eV at +3, 0.02 eV at +2, 0.01 eV at +1, 0.01 eV at 0, 0.01 eV at −1 and 0.01 eV at −2. With self-interaction taken out, the study in r²SCAN traps an electron 1.70 eV from the conduction-band bottom, at a charge of +3. Methods can differ by half an eV or more on such a carrier, even on one structure.", "At a charge of +1 the defect can capture a hole from the valence-band top, which frees 1.40 eV. The atoms then move, by 8.4 amu^½ Å in mass-weighted distance, and give 0.69 eV to phonons, so the emission peaks at 0.71 eV. By the forces that set off that motion, the phonons' mean energy is 20 meV, and so the Huang–Rhys factor is 35. That makes the band 0.28 eV wide at half its height in the cold, and 0.46 eV at 300 K. The two states' parabolas cross 0.18 eV up, which is the classical barrier to capture without light. Any error in HSE06's gap passes into these energies. Stiff modes rule the phonons' mean energy, so the Huang–Rhys factor is a lower bound. This hybrid's light, as it's calculated here, wasn't checked against measurement.", "That near the conduction-band bottom, and at so high a charge, (0/−2) may not lie in the gap at all, given the error of the correction for the cell's size.", "The charge +1 is stable by only 0.07 eV, which is within this method's error, so it may not be stable at all.", "At a charge of +4 it has in effect taken one Al's site in the first supercell, so the atom without a site is the host's.", "At a charge of −2 it has in effect taken one P's site in the first supercell, so the atom without a site is the host's."], "on DD-RSH-CAM": ["Our DFT code then relaxed the perfect cell and nine of the defect's structures in DD-RSH-CAM, on the same lattice. The perfect cell's atoms hardly moved. The valence-band top is the perfect cell's highest level, moved by DD-RSH-CAM's step from its k-point to the true top, and the gap of 2.5 eV is DD-RSH-CAM's by our DFT code. DD-RSH-CAM's share of exact exchange falls from 100% at short range to 14% at long range, which is the inverse of the crystal's electronic permittivity, and is half way between at 0.4 Å.", "At each structure's end our DFT code searched for a lower electronic state, with the net spin free. The atoms were held in that search, so it can miss a state that is lower only once they have moved. For the states that count it found none more than 0.03 eV lower.", "Last, this hybrid relaxed the defect straight from each supplied structure. At −2 that gave the state that counts, whose gain on relaxing is from there.", "With r²SCAN, VASP also relaxed the states that are stable or nearly so in a larger supercell, of 128 atoms whose images lie 15.5 Å apart, and corrected them likewise. That changed their energies by −0.04 eV at +4, +0.07 eV at +3, −0.07 eV at +2, +0.05 eV at +1, +0.10 eV at 0 and +0.10 eV at −2. DD-RSH-CAM wasn't run in that cell, and its energies at those charges are given the same changes. A still larger cell might move a level by up to as much again, either way. Any other charge takes the change of the nearest one that was repeated without a trapped carrier. Where its own electron is spread and not trapped, that state takes the change of the one without it.", "As the Fermi level rises through the gap, the defect's charge goes from +4 to +2, then +1, then 0, then −2. (+4/+2) lies 0.70 eV above the valence-band top and 1.79 eV below the conduction-band bottom. It takes more than one electron at once (negative U), and there the charge +3 lies 0.15 eV higher. (+2/+1) lies 1.53 eV above the valence-band top and 0.96 eV below the conduction-band bottom. (+1/0) lies 1.64 eV above the valence-band top and 0.85 eV below the conduction-band bottom. (0/−2) lies 2.39 eV above the valence-band top and 0.10 eV below the conduction-band bottom. It takes more than one electron at once (negative U), and there the charge −1 lies 0.48 eV higher.", "Counting from the valence-band top, the study from r²SCAN's energies, in HSE06's gap of 2.3 eV, has (+4/+3) at 0.58 eV; (+3/+2) at 0.65 eV; (+2/+1) at 1.41 eV; (+1/0) at 1.60 eV. That puts (+4/+3) 1.70 eV, (+3/+2) 1.64 eV, (+2/+1) 0.87 eV and (+1/0) 0.68 eV below HSE06's conduction-band bottom. That study's energy at a charge of +3 isn't plain r²SCAN's, whose self-interaction tends to spread a carrier. The trapped electron's energy is taken from its orbital, as calculated in the same structure without that carrier. Not all of that study's levels are settled.", "At a charge of +2, it has 4 Al at 2.58 Å and 6 P at 2.68 to 2.74 Å. At a charge of +1, with one unpaired electron, it has 3 P at 2.26 to 2.44 Å and 2 Al at 2.60 to 2.75 Å, and one Al atom has moved 1.4 Å away from it. At a charge of +4, it has 4 P at 2.26 to 2.35 Å, and one Al atom has moved 2.8 Å away from it. At a charge of 0, it has 3 P at 2.27 to 2.43 Å and 1 Al at 2.62 Å, and one Al atom has moved 1.5 Å away from it. At a charge of −2, it has 4 Al at 2.38 Å, and one P atom has moved 4.1 Å away from it, and two P have formed a bond of 2.20 Å.", "The defect's own relaxation in DD-RSH-CAM gained 0.01 eV at +4, 0.01 eV at +3, 0.02 eV at +2, 0.01 eV at +1, 0.01 eV at 0, 0.01 eV at −1 and 0.01 eV at −2. With self-interaction taken out, the study in r²SCAN traps an electron 1.70 eV from the conduction-band bottom, at a charge of +3. Methods can differ by half an eV or more on such a carrier, even on one structure.", "At a charge of +1 the defect can capture a hole from the valence-band top, which frees 1.53 eV. The atoms then move, by 8.4 amu^½ Å in mass-weighted distance, and give 0.71 eV to phonons, so the emission peaks at 0.82 eV. By the forces that set off that motion, the phonons' mean energy is 19 meV, and so the Huang–Rhys factor is 36. That makes the band 0.28 eV wide at half its height in the cold, and 0.46 eV at 300 K. The two states' parabolas cross 0.24 eV up, which is the classical barrier to capture without light. Any error in DD-RSH-CAM's gap passes into these energies. Stiff modes rule the phonons' mean energy, so the Huang–Rhys factor is a lower bound. This hybrid's light, as it's calculated here, wasn't checked against measurement.", "That near the conduction-band bottom, and at so high a charge, (0/−2) may not lie in the gap at all, given the error of the correction for the cell's size.", "The charge +1 is stable by only 0.05 eV, which is within this method's error, so it may not be stable at all.", "At a charge of +4 it has in effect taken one Al's site in the first supercell, so the atom without a site is the host's.", "At a charge of −2 it has in effect taken one P's site in the first supercell, so the atom without a site is the host's."]}, "run_times": ["HSE06 single point, with a search for lower states, in our DFT code, 2 runs (54 to 55 atoms): 36 to 66 s each on 8 vCPUs (AMD EPYC, Intel Xeon).", "HSE06 relaxation, with a search for lower states, in our DFT code, 10 runs (54 to 55 atoms): 26 to 546 s each on 8 vCPUs (AMD EPYC, Intel Xeon).", "HSE06 band edges of the host in our DFT code (2 atoms): 4 s on 16 vCPUs (AMD EPYC).", "DD-RSH-CAM single point, with a search for lower states, in our DFT code, 2 runs (54 to 55 atoms): 87 to 92 s each on 8 vCPUs (AMD EPYC, Intel Xeon).", "DD-RSH-CAM relaxation, with a search for lower states, in our DFT code, 10 runs (54 to 55 atoms): 34 to 771 s each on 8 vCPUs (AMD EPYC, Intel Xeon).", "DD-RSH-CAM band edges of the host in our DFT code (2 atoms): 5 s on 16 vCPUs (AMD EPYC).", "HSE06 relaxation, with a search for lower states, in our DFT code (55 atoms): 11 s on one H100.", "DD-RSH-CAM relaxation, with a search for lower states, in our DFT code (55 atoms): 16 s on one H100.", "HSE06 single point of a reference in our DFT code (2 atoms): 7 s on 8 vCPUs (AMD EPYC).", "r²SCAN single point, with a search for lower states, in our DFT code, 6 runs (54 to 55 atoms): 15 to 61 s each on 8 vCPUs (AMD EPYC, Intel Xeon).", "r²SCAN single point of a reference in our DFT code (2 atoms): 3 s on 8 vCPUs (AMD EPYC).", "G₀W₀ of the host in our DFT code (2 atoms): 10 s on 16 vCPUs (Intel Xeon).", "G₀W₀ of a doped supercell in our DFT code, 2 runs (55 atoms): 26 to 35 s each on 16 vCPUs (AMD EPYC, Intel Xeon)."]}